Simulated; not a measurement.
{"formula": "Mg3Cd(CO3)4", "space_group": "R32", "property": "relaxed structure and formation energy", "method": {"name": "r²SCAN", "program": "dft", "known_error": "On oxides and halides in our tests, it missed measured formation enthalpies by 0.07 eV per atom and volumes by 1% on average. Its competing phases and elements may have used any of our builds. Put on one zero, their energies agreed within 0.13 meV per atom in nine of ten, but about one magnetic run in fifty ended in another state."}, "notes": ["A learned potential took the relaxation's first steps, and DFT finished it. No distortion of lower symmetry was looked for, except any that an order of spins or orbitals brings, so the crystal may be unstable against one.", "The hull is built from a list of measured and predicted phases of these elements, in the same method. Most of those were relaxed by a learned potential and then loosely by DFT, which in a few left the potential's cell as it was.", "A label such as C1 counts that element's sites, in the structure's order.", "The formation energy is relative to hcp Mg, hcp Cd, graphite and O₂ molecules.", "Our list of phases has no other structure of this formula, so none was compared.", "The gap in r²SCAN is typically 20 to 30% too narrow, by our tests."], "values": {"formation_energy_eV_per_atom": -2.026, "energy_above_hull_meV_per_atom": 13, "cohesive_energy_eV_per_atom": 5.56, "band_gap_eV": 4.48, "gap_is_direct": false, "least_direct_gap_eV": 4.54, "density_g_per_cm3": 3.53, "volume_Å3_per_atom": 10.02, "magnetic_order": "none", "dimensions_of_bonding": 3, "is_polar": false, "nearest_neighbours_Å": {"C–O": 1.28, "Mg–O": 2.04, "Cd–O": 2.37}, "neighbours": {"Mg": "6 O (2 at 2.04 and 4 at 2.09 Å) [MgO₆ octahedron, angles 76 to 101°]", "Cd": "6 O at 2.37 Å [CdO₆ trigonal prism]", "C1 and C2": "3 O at 1.28 Å", "O1 and O2": "1 C at 1.28 Å and 2 Mg at 2.09 Å", "O3": "1 C at 1.28 Å, 1 Mg at 2.04 Å and 1 Cd at 2.37 Å"}, "shortest_distances_of_other_pairs_Å": {"Mg–Mg": 3.28, "Mg–Cd": 3.78}, "lowest_mixture_of_other_formulas": [{"formula": "MgCO3", "space_group": "R-3c", "share_of_atoms": 0.5, "formation_energy_eV_per_atom": -2.211, "structure_is_from": "the Materials Project"}, {"formula": "MgCd(CO3)2", "space_group": "R-3", "share_of_atoms": 0.5, "formation_energy_eV_per_atom": -1.867, "structure_is_from": "the Materials Project"}], "energy_above_that_mixture_meV_per_atom": 13}, "structure": {"cell": {"a": 9.491, "c": 7.704}, "sites": [["Mg", "9d", 0.5425, 0, 0], ["Cd", "3a", 0, 0, 0], ["C", "3b", 0, 0, 0.5], ["C", "9e", 0.4582, 0, 0.5], ["O", "9e", 0.593, 0, 0.5], ["O", "9e", 0.8648, 0, 0.5], ["O", "18f", 0.0093, 0.207, 0.1793]], "relaxed_in": "r²SCAN", "before_relaxation": {"source": "a calculated one from the Alexandria database", "space_group": "R32", "cell": {"a": 9.605, "c": 7.838}, "sites": [["Mg", "9d", 0.5418, 0, 0], ["Cd", "3a", 0, 0, 0], ["C", "3b", 0, 0, 0.5], ["C", "9e", 0.4591, 0, 0.5], ["O", "9e", 0.5937, 0, 0.5], ["O", "9e", 0.865, 0, 0.5], ["O", "18f", 0.0083, 0.2065, 0.1795]]}}, "notes_on_the_results": {"notes": ["Through its 6 O, Mg shares edges with 2 Mg, and corners with 2 Cd and 6 C. Through its 6 O, Cd shares corners with 6 Mg and 6 C. Through its 3 O, C1 shares corners with 6 Mg. Through its 3 O, C2 shares corners with 4 Mg and 2 Cd.", "No moments survive from a start with parallel spins.", "The band gap is indirect, from a point near k = (0.33, 0.33, 0) to Γ. The least direct gap lies at Γ. Here k is in the reciprocal axes of the conventional cell."]}, "run_times": {"relaxation_and_ground_state": ["The learned potential PET-MAD, first guess at the structure, which DFT may not use (20 atoms): 16 s on 4 vCPUs (Intel Xeon).", "r²SCAN single point, 2 runs (20 atoms): 21 s (6×6×6 k-mesh) and 27 s (54 k-points, spin-polarised) on 4 vCPUs (Intel Xeon).", "r²SCAN relaxation (20 atoms, 54 k-points, 5 steps): 17 s on 4 vCPUs (Intel Xeon).", "r²SCAN single point with band energies (20 atoms, 54 k-points, bands at 63 k-points): 13 s on 16 vCPUs (Intel Xeon).", "r²SCAN single point with band energies (20 atoms, 54 k-points, bands at 22 k-points): 40 s on 4 vCPUs (Intel Xeon).", "Together these used 12 vCPU-minutes."]}}